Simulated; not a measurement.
{"property": "how strain changes a hop's barrier", "host": "zinc-blende AlAs", "formula": "AlAs", "defect": "an interstitial S", "symbol": "S_i", "method": "Plane-wave PAW DFT, in a supercell of 256 sites with one k-point away from Γ, Gaussian smearing of 0.01 eV and no symmetry, at 0 K and without vibrations, dispersion or spin–orbit coupling. The starts are the lowest form and the highest saddle of the lowest path for long-range travel that a search with elastic bands had found in r²SCAN, without strain and with an older build. r²SCAN relaxed the atoms to 0.005 eV/Å without strain, and to 0.01 at each strain of the series. The saddle, to twice those forces, came from a minimum-mode search that tested its curvature and order once but not its ends, and was mostly followed by relaxations across that mode and our own Newton steps along it. HSE06 and PBEsol each moved the atoms again, without strain. Each method has its own lattice and elastic constants, and its cutoff's middle is 450 eV in r²SCAN, 390 eV in HSE06 and 390 eV in PBEsol. Each relaxed cell was searched for lower electronic states. A strained one starts from the unstrained structure and magnetic order, so another form may come lower under strain. Dipoles come from the stress less the perfect supercell's, averaged over the defect's own symmetry. Charged formation energies have Kumagai and Oba's correction, with r²SCAN's static permittivity and its slope in the strain. Their dipoles take the band edge's own slope, in place of the program's estimated offset. A barrier is a plain difference of energies.", "known_error": "This kind missed its check against measurements. The main methods missed five measured migration volumes, all small, by 93% of their mean size on average. Only one was in a host with a gap, germanium, where r²SCAN has the right sign but over twice the size. No saddle's anisotropy was checked. A migration volume can depend on the supercell's size, mostly in oxides and Ge. In r²SCAN a larger supercell changed 13 of 77 migration volumes by over 10% and 0.5 Å³, with a median of 19% among those. Ten of them were among the 32 in oxides, and two among the five in Ge.", "definitions": "Strain and stress are positive in tension. The conventional cell's a lies along x and its b in the plane of x and y, and tensors are listed as xx, yy, zz, yz, xz and xy. The elastic dipole is minus the formation energy's slope in the strain, with the atoms' chemical potentials fixed. The relaxation volume is that energy's slope in the pressure, where 1 Å³ is 6.24 meV/GPa. It's the crystal's change of volume at a fixed number of sites. An atom's listed neighbours are only its nearest, and may leave out bonds that are over about a tenth longer. A charged defect's values depend on where its electrons go, and have the Fermi level tied to the valence band's top unless they name the conduction band. Where a strain splits either edge, dipoles and slopes take its mean. The barrier is the saddle's energy over the lowest form's, which needn't lie beside it, and leaves out the defect's formation. The migration dipole is the saddle's less the mean over the lowest form's orientations, and a positive migration volume means that pressure raises the barrier. Under biaxial strain the crystal is a film on the named plane with a free face, and under uniaxial stress a bar along the named direction with free sides, both by linear elasticity. Slopes are for the printed orientation under each equivalent plane or direction. The series takes at each sign the one that lowers the energy most, as if the defect could turn, and does so for the form and the saddle separately, so it gives the easiest copy of this hop, which needn't be enough for long-range travel. The barrier's slopes hold only while a strain splits the lowest form's orientations by less than kT.", "notes": ["This charge needn't be the stable one at a given Fermi level.", "At a biaxial strain of +1% in r²SCAN, the saddle may have changed its form, as an atom moved 0.44 Å.", "At a biaxial strain of +2% in r²SCAN, the saddle may have changed its form, as an atom moved 0.41 Å."], "host_crystal": {"space_group": "F-43m", "a_b_c_Å": {"r²SCAN": [5.679, 5.679, 5.679], "HSE06": [5.683, 5.683, 5.683], "PBEsol": [5.674, 5.674, 5.674]}, "volume_per_atom_Å3": {"r²SCAN": 22.89, "HSE06": 22.94, "PBEsol": 22.84}, "bulk_modulus_GPa": {"r²SCAN": 76, "HSE06": 76, "PBEsol": 72}, "elastic_constants_in_r²SCAN_GPa": {"C11": 116, "C12": 55, "C44": 58}, "band_gap_eV": {"r²SCAN": 1.81, "HSE06": 2.09, "PBEsol": 1.34}, "gap_under_pressure_meV_per_GPa": {"r²SCAN": -19.6, "HSE06": -21.4, "PBEsol": -23.3}}, "lowest_form": {"charge": -2, "net_spin_μB": 0, "structure_in_r²SCAN": {"point_group_within_0.04_Å": "-43m", "in_words": "One S lies between the sites, with 4 Al at 2.31 Å.", "nearest_atoms_Å": ["S 0.00 0.00 0.00", "Al 1.33 -1.33 1.33", "Al -1.33 1.33 1.33", "Al -1.33 -1.33 -1.33", "Al 1.33 1.33 -1.33"]}, "Bader_charges_and_volumes_in_r²SCAN": "S -1.72 e and 22.6 Å³; the perfect host's Al +2.11 e and 7.2 Å³; the perfect host's As -2.11 e and 38.6 Å³", "elastic_dipole_eV": {"r²SCAN": [11.3, 11.3, 11.3, 0.0, 0.0, 0.0], "HSE06": [11.1, 11.1, 11.1, 0.0, 0.0, 0.0], "PBEsol": [9.9, 9.9, 9.9, 0.0, 0.0, 0.0]}, "relaxation_volume_Å3": {"r²SCAN": 24.0, "HSE06": 23.5, "PBEsol": 22.1}, "relaxation_volume_with_the_Fermi_level_at_the_conduction_band_Å3": {"r²SCAN": 30.3, "HSE06": 30.3, "PBEsol": 29.6}}, "saddle": {"charge": -2, "net_spin_μB": 0, "structure_in_r²SCAN": {"point_group_within_0.04_Å": "m", "in_words": "One S has 1 Al at 2.17 Å and 2 Al at 2.42 to 2.43 Å, and lies 0.93 Å from a site of As, which in the perfect crystal has 4 neighbours at a mean 2.46 Å. One As lies between the sites, with 3 Al at 2.38 to 2.50 Å and 2 Al at 2.75 to 2.76 Å. The host's other largest moves are As by 0.59 Å, Al by 0.45 Å, Al by 0.43 Å and Al by 0.42 Å.", "nearest_atoms_Å": ["As -0.42 -0.97 -0.96", "S 0.42 0.97 0.96", "Al 2.00 2.02 2.02", "Al 1.88 -1.41 -1.41", "Al -0.93 1.48 -0.98", "Al -0.94 -0.98 1.48", "Al -0.96 -3.66 -1.15", "Al -0.96 -1.15 -3.66", "As 0.64 -2.92 -2.92", "Al 2.07 -4.22 -4.22"]}, "Bader_charges_and_volumes_in_r²SCAN": "S -1.62 e and 30.2 Å³; As -1.91 e and 30.0 Å³", "elastic_dipole_eV": {"r²SCAN": [10.5, 5.5, 5.5, 10.2, -0.9, -0.9], "HSE06": [9.8, 5.2, 5.2, 9.8, -0.6, -0.6], "PBEsol": [8.0, 3.7, 3.7, 8.6, -0.9, -0.9]}, "relaxation_volume_Å3": {"r²SCAN": 15.2, "HSE06": 14.2, "PBEsol": 11.4}, "relaxation_volume_with_the_Fermi_level_at_the_conduction_band_Å3": {"r²SCAN": 21.5, "HSE06": 21.1, "PBEsol": 18.8}}, "hop": {"largest_moves_between_its_ends": "S by (0.0, 2.8, -2.8) Å", "barrier_eV": {"r²SCAN": 1.43, "HSE06": 1.39, "PBEsol": 1.07}, "migration_dipole_eV": {"r²SCAN": [-0.8, -5.8, -5.8, 10.2, -0.9, -0.9], "HSE06": [-1.3, -5.9, -5.9, 9.8, -0.6, -0.6], "PBEsol": [-2.0, -6.3, -6.3, 8.6, -0.9, -0.9]}, "migration_volume_Å3": {"r²SCAN": -8.8, "HSE06": -9.3, "PBEsol": -10.7}, "slopes_of_the_barrier": {"meV_per_%_of_biaxial_strain": {"(0 0 1), (0 1 0)": {"r²SCAN": 11, "HSE06": 16, "PBEsol": 19}, "(1 0 0)": {"r²SCAN": 109, "HSE06": 106, "PBEsol": 105}}, "meV_per_%_of_strain_under_uniaxial_stress": {"[1 1 0], [1 0 1]": {"r²SCAN": 14, "HSE06": 14, "PBEsol": 18}, "[1 -1 0], [1 0 -1]": {"r²SCAN": -3, "HSE06": 1, "PBEsol": 1}, "[0 1 1]": {"r²SCAN": -50, "HSE06": -49, "PBEsol": -36}, "[0 1 -1]": {"r²SCAN": 157, "HSE06": 152, "PBEsol": 139}}}, "classical_rates_with_an_assumed_prefactor_of_1e13_per_s": {"at_400_°C": {"log10_of_hops_per_s": {"r²SCAN": 2.3, "HSE06": 2.6, "PBEsol": 5.0}, "factor_at_1_GPa_of_pressure": {"r²SCAN": 2.6, "HSE06": 2.7, "PBEsol": 3.2}, "range_of_the_methods_in_decades": 2.7}}}, "agreement_of_the_methods": "Each of the defect's volumes and slopes has 3 methods. Of the 10 that aren't close to zero, they agree on every sign, and their range is a median 15% of the largest size.", "series_in_r²SCAN": {"hydrostatic_pressure": {"volume_change_%": [-1.5, 0.0, 1.5], "pressure_GPa": [1.17, 0.0, -1.1], "lowest_form": {"mean_distance_from_S_to_its_4_nearest_Al_Å": [2.301, 2.308, 2.315]}, "saddle": {"mean_distance_from_S_to_its_3_nearest_Al_Å": [2.333, 2.341, 2.349]}, "barrier_eV": [1.364, 1.429, 1.488]}, "biaxial_strain_on_(0 0 1)_unless_another_is_named": {"strain_%": [-2.0, -1.0, 0.0, 1.0, 2.0], "stress_GPa": [-2.55, -1.23, 0.0, 1.15, 2.24], "volume_change_per_unit_strain": 1.05, "lowest_form": {"mean_distance_from_S_to_its_4_nearest_Al_Å": [2.299, 2.303, 2.308, 2.313, 2.319]}, "saddle": {"plane": ["(1 0 0)", "(1 0 0)", null, "(0 0 1)", "(0 0 1)"], "mean_distance_from_S_to_its_3_nearest_Al_Å": [2.334, 2.337, 2.341, 2.428, 2.437]}, "barrier_eV": [1.189, 1.314, 1.429, 1.468, 1.507]}, "uniaxial_stress_along_[1 1 0]_unless_another_is_named": {"strain_%": [-1.0, 0.0, 1.0], "stress_GPa": [-1.2, 0.0, 1.15], "volume_change_per_unit_strain": 0.52, "lowest_form": {"mean_distance_from_S_to_its_4_nearest_Al_Å": [2.306, 2.308, 2.311]}, "saddle": {"direction": ["[0 1 -1]", null, "[0 1 1]"], "mean_distance_from_S_to_its_3_nearest_Al_Å": [2.336, 2.341, 2.34]}, "barrier_eV": [1.27, 1.429, 1.382]}}, "run_times": ["r²SCAN relaxation and search for lower states of the perfect supercell, in the DFT code (256 atoms): 180 s on 32 vCPUs (AMD EPYC).", "r²SCAN relaxation and search for lower states, in the DFT code (257 atoms): 348 s on 32 vCPUs (Intel Xeon 6975P-C).", "r²SCAN relaxations and searches for lower states under strain of the perfect supercell, in the DFT code, 6 runs (256 atoms): 497 to 1,058 s each on 32 vCPUs (AMD EPYC, AMD EPYC 9755, Intel Xeon).", "r²SCAN relaxations and searches for lower states under strain, in the DFT code (257 atoms): 2,634 s on 32 vCPUs (Intel Xeon 6975P-C).", "r²SCAN saddle search and search for lower states, in the DFT code (257 atoms): 2,061 s on 32 vCPUs (AMD EPYC 9755).", "r²SCAN saddle searches and searches for lower states under strain, in the DFT code (257 atoms): 6,756 s on 32 vCPUs (AMD EPYC 9755).", "HSE06 relaxation and search for lower states of the perfect supercell, in the DFT code (256 atoms): 62 s on one H200.", "HSE06 relaxation and search for lower states, in the DFT code (257 atoms): 68 s on one H100.", "HSE06 saddle search and search for lower states, in the DFT code (257 atoms): 80 s on one H100.", "PBEsol relaxation and search for lower states of the perfect supercell, in the DFT code (256 atoms): 256 s on 16 vCPUs (AMD EPYC).", "PBEsol relaxation and search for lower states, in the DFT code (257 atoms): 410 s on 16 vCPUs (Intel Xeon 6975P-C).", "PBEsol saddle search and search for lower states, in the DFT code (257 atoms): 434 s on 16 vCPUs (Intel Xeon 6975P-C)."]}